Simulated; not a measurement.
{"formula": "CdRhIO6", "space_group": "P-31c", "property": "orbital make-up of the electronic states", "method": {"name": "r²SCAN, with Löwdin's projections of the states", "program": "our DFT code", "known_error": "In our tests on 61 crystals, our DFT code and VASP agreed within 0.05 eV on a centre and 1 point on a share nine times in ten, but another choice of orbitals often changes a share by 10 to 60% of itself, and typically moves a centre by 0.1 eV, or by 0.3 for an early metal's d and 0.7 for a metal's p."}, "notes": ["Our DFT code projects the states on free atoms' orbitals, made orthogonal by Löwdin's method, and our own script averages over energy, so counts and shares are approximate.", "A shell's centre is the mean energy of the middle 80% of its filled states, over all its element's atoms, and its marks are the means around their 10% and 90% points. Its count includes its share of the bonds, so a formally empty shell has one too.", "What a shell has below the lowest energy that is counted, as in the 2s bands of N, O and F, is left out, so its count can be short.", "In our tests against measurement (in arXiv:1505.05245 and arXiv:2007.11150), r²SCAN put the d states of Zn and Cd 1.6 to 3.2 eV too high.", "Energies are from the valence-band top, and states are counted down to −12 eV, or −17 for Cd 4d. A shell may have gaps between its marks, so its centre is a mean and needn't be a level. Weight in a distant band can pull a mark far out, and the centre too.", "The shares of the highest filled and the lowest empty state are means over any states that are degenerate with them. Those within 0.3 eV can differ, since a flatter band nearby can outweigh that state.", "These states are calculated without spin–orbit coupling, which would split I 5p.", "The remaining notes are on the crystal's structure and ground state.", "The gap of an oxide of Zn, Cd, In or tetravalent Sn in r²SCAN is often half the real one."], "caution": "Some of these results are doubtful; see the notes after them.", "structure": {"cell": {"a": 5.179, "c": 9.608}, "sites": [["Cd", "2b", 0, 0, 0], ["Rh", "2c", "1/3", "2/3", 0.25], ["I", "2d", "2/3", "1/3", 0.25], ["O", "12i", 0.015, 0.3704, 0.6396]], "relaxed_in": "r²SCAN", "starting_structure": "a calculated one from the Alexandria database"}, "values": {"filled_shells": {"Cd 4d": {"electrons_per_atom": 9.9, "centre_eV": -7.23, "lower_mark_eV": -8.1, "upper_mark_eV": -5.5}, "Rh 4d": {"electrons_per_atom": 7.2, "centre_eV": -2.21, "lower_mark_eV": -6.1, "upper_mark_eV": -0.1}, "I 5p": {"electrons_per_atom": 1.5, "centre_eV": -7.49, "lower_mark_eV": -8.4, "upper_mark_eV": -4.3}, "O 2p": {"electrons_per_atom": 4.9, "centre_eV": -3.91, "lower_mark_eV": -7.3, "upper_mark_eV": -1.6}}, "shares_within_0.3_eV_of_the_valence_band_top_percent": {"Rh 4d": 60, "O 2p": 37, "I 5p": 1, "the rest": 2}, "shares_within_0.3_eV_of_the_conduction_band_bottom_percent": {"O 2p": 38, "Rh 4d": 10, "the rest": 52}, "shares_of_the_highest_filled_state_percent": {"Rh 4d": 57, "O 2p": 41, "I 5p": 1, "the rest": 1}, "shares_of_the_lowest_empty_state_percent": {"O 2p": 33, "Rh 4d": 12, "the rest": 55}}, "ground_state": {"method": "r²SCAN", "program": "our DFT code", "energy_above_hull_meV_per_atom": 6, "magnetic_order": "none"}, "notes_on_the_results": {"notes": ["The rest of the states lies in shells that aren't named, such as most elements' outer s, or in no orbital, as between the atoms. At the conduction-band bottom it is so large that the named shells are a poor description. Most metals' empty p shells aren't projected on, so their neighbours' counts and shares take in part of that weight."]}, "run_times": {"this_property": ["Our DFT code, r²SCAN single point with density of states (18 atoms, 108 k-points, 1,014-point k-mesh for the density of states): 20 s on 16 vCPUs (Intel Xeon)."]}}